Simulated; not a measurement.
{"material": "amorphous SiO₂/largely crystalline HfO₂ with an oxide layer of 75% Mo and 25% V", "family": "dipole layers between amorphous silica and largely crystalline hafnia", "design": {"dopant": "V", "codopant": "Mo", "share": 75}, "added_cations_1e14_per_cm2": {"Mo": 5.44, "V": 1.81}, "method": "Learned potentials made this structure. NEP89 quenched the two films, and PET-MAD relaxed them, and then, with every mass set to 25 u, melted the middle of the stack at 5000 K, held it at 3200 K for 4.5 ps, cooled it to 1400 K in 9 ps and then to 100 K, and relaxed it. r²SCAN at 500 eV (PAW, Γ point, dipole correction) then relaxed it for up to 12 steps, towards 0.12 eV/Å. Atoms tagged 0 stayed where the potentials put them, and those tagged 2 moved as one body. The undoped stacks' and crystalline oxides' values were calculated beforehand in the DFT code, with the same PAW files. A threshold shift is the vacuum step of a blank, which is the same stack with a layer of HfO₂, less this stack's.", "check_against_measurements": "This method missed its check: for six elements, differences between mean shifts were 0.32 V off, where 0.25 was allowed and predicting no change gives 0.44. That supports a large change's direction, and not its size. The other quantities are unchecked. No measured shift was compared for Mo. No measured shift was compared for V.", "limits": "There is no silicon channel, gate metal or fixed charge, and the layer was put at the interface by hand. The potentials have no explicit long-range electrostatics. PET-MAD's energies favour large dipoles more than r²SCAN's do, so it probably exaggerates differences between layers. The slab's free faces can set its gap. The melt's height is fixed by an assumed volume for each oxide, which the added thickness mostly repeats.", "note": "This is one small glass. Its step scatters from glass to glass by 0.6 to 1.2 V, depending on the layer, so only the mean of many is a prediction. A state's shares are as the DFT code divides it among the atoms, and another division would give other shares.", "zero_of_the_shifts": "The blank only adds HfO₂ to HfO₂, which should shift nothing, yet its vacuum step lies 0.26 ± 0.05 V from that of the stack with no layer, for an unknown cause. So the zero of these shifts is unsure by about that much, and those from the blank were mostly more negative than the measured ones. This layer's mean shift is negative from the blank and positive from the stack with no layer, so the calculation doesn't show which way it moves a threshold.", "threshold_shift_of_all_cells_V": {"mean": -0.216, "standard_error": 0.086, "cells": 121, "mean_from_the_stack_with_no_layer": 0.033}, "r2SCAN": {"vacuum_step_hafnia_less_silica_eV": -0.738, "slab_gap_eV": 1.798, "highest_filled_state_shares": {"Si": 0.0, "O": 0.95, "Hf": 0.05, "Mo": 0.0, "V": 0.0}, "lowest_empty_state_shares": {"Si": 0.0, "O": 0.3, "Hf": 0.02, "Mo": 0.2, "V": 0.47}, "threshold_shift_V": -1.041, "largest_force_left_eV_per_angstrom": 0.09, "dopants": {"Mo": {"effective_coordination_number": 4.23, "oxygen_bond_angstrom": 1.804, "share_of_its_oxygens_on_Si": 0.12, "share_of_its_oxygens_on_Hf": 0.52}, "V": {"effective_coordination_number": 3.54, "oxygen_bond_angstrom": 1.715, "share_of_its_oxygens_on_Si": 0.0, "share_of_its_oxygens_on_Hf": 0.75}}, "Si_O_Si_bridges": 46, "oxygens_on_one_Si": 4, "O_O_bonds": 0}, "structure_from_the_learned_potentials": {"cell_angstrom": [10.5, 10.5, 31.0], "elements": "Si O O Si O O O O O O O O O O Si O O O O Si O Si O Si O O O Si O O Si O Si Si O O O O O Si O O Si Si Si Si Si O O O O O O Si Si O O O Si Si Si Si O O O O O O Si Si O O O O O Hf O O Hf Hf O O O Hf Hf O Hf O Hf O O Hf O O O O O O O O O O Hf Hf O Hf O Hf Hf Hf O O Hf O O O O O O O O Hf O O O O O O Hf O O Hf O Hf Hf O Hf O Hf Hf Hf O O O O O Mo O O O O V O O V O O Mo Mo Mo O O O O Mo O O O O O O O O Mo O", "tags": "0110000011001011011111110101001001100110111010111110011011000011000001101222211212122212221112222212212111211111211122111211212112221111222121221111111111111111111111111111111", "positions_angstrom": [[5.218, 5.362, 8.152], [1.216, 6.124, 11.668], [7.789, 3.668, 9.123], [4.324, 3.213, 6.263], [1.137, 1.319, 6.079], [6.629, 0.207, 6.282], [0.399, 10.289, 8.233], [4.559, 6.758, 7.593], [2.31, 4.156, 10.147], [1.872, 0.82, 12.728], [2.836, 3.386, 5.621], [2.194, 7.564, 6.809], [0.927, 8.358, 10.135], [7.838, 1.337, 8.399], [1.231, 3.152, 9.465], [8.348, 5.757, 10.194], [4.456, 1.588, 6.392], [8.935, 9.026, 9.805], [6.226, 4.959, 11.966], [8.421, 0.957, 12.25], [5.636, 5.729, 9.671], [4.066, 10.202, 9.5], [3.326, 1.188, 9.806], [1.718, 9.924, 13.557], [0.028, 6.51, 5.661], [6.195, 5.463, 16.177], [10.154, 7.907, 7.814], [0.732, 7.666, 11.61], [5.563, 3.87, 5.387], [4.366, 4.037, 7.686], [0.867, 1.952, 12.084], [4.326, 9.26, 6.441], [7.028, 4.199, 6.089], [9.008, 4.7, 9.144], [9.65, 7.689, 11.964], [3.38, 8.829, 8.805], [7.637, 2.713, 6.297], [7.061, 7.546, 11.256], [5.364, 2.022, 15.502], [1.472, 2.885, 6.358], [3.538, 5.124, 12.147], [8.228, 9.854, 12.142], [6.815, 5.973, 10.786], [0.607, 7.782, 6.491], [2.055, 4.736, 11.647], [0.201, 0.11, 6.612], [8.415, 8.496, 11.273], [4.517, 2.678, 12.024], [7.221, 1.398, 13.274], [2.975, 9.631, 14.57], [4.879, 10.428, 10.968], [1.792, 2.91, 7.949], [9.182, 0.542, 6.3], [4.842, 4.236, 12.544], [7.343, 2.225, 9.608], [9.522, 5.233, 7.71], [5.773, 2.294, 9.904], [0.924, 1.88, 10.457], [10.381, 8.952, 9.046], [7.81, 1.194, 6.797], [5.103, 0.162, 6.833], [3.623, 8.076, 7.38], [10.333, 3.964, 9.663], [8.13, 1.722, 10.888], [5.194, 0.178, 8.441], [0.514, 9.245, 5.777], [6.644, 5.122, 7.384], [0.252, 3.848, 5.885], [9.777, 5.136, 6.123], [4.614, 1.605, 10.802], [1.321, 3.496, 12.472], [8.309, 4.967, 5.401], [5.583, 1.964, 19.882], [5.461, 8.524, 23.788], [5.462, 5.805, 23.604], [1.964, 7.059, 25.185], [1.963, 5.806, 23.604], [1.947, 4.992, 15.627], [8.929, 5.717, 21.471], [5.459, 1.804, 25.177], [7.111, 9.712, 21.831], [3.709, 0.511, 25.542], [3.854, 9.951, 21.884], [7.21, 9.642, 24.074], [0.211, 4.397, 24.091], [1.958, 3.279, 23.795], [2.785, 6.137, 19.028], [7.207, 2.951, 25.611], [8.958, 1.804, 25.18], [8.96, 3.282, 23.799], [9.672, 0.145, 16.889], [2.117, 0.428, 21.451], [7.391, 6.465, 18.467], [7.21, 8.206, 25.608], [1.954, 0.555, 23.59], [8.964, 5.81, 23.61], [8.957, 0.557, 23.591], [1.962, 8.526, 23.787], [6.978, 6.944, 21.237], [0.208, 2.95, 25.613], [5.459, 0.553, 23.59], [6.745, 10.122, 15.671], [3.71, 4.394, 24.084], [4.159, 3.145, 19.026], [0.595, 1.773, 18.407], [5.336, 5.704, 21.428], [3.712, 8.207, 25.606], [1.919, 3.582, 21.568], [7.291, 3.246, 20.268], [4.024, 5.189, 15.715], [7.19, 4.512, 21.967], [0.925, 5.509, 18.048], [5.461, 7.058, 25.186], [1.314, 8.031, 15.822], [9.211, 5.633, 16.353], [8.194, 2.202, 15.755], [7.207, 0.509, 25.547], [3.714, 5.762, 25.559], [7.05, 0.974, 17.791], [7.372, 1.762, 21.694], [0.57, 1.912, 21.385], [3.711, 9.642, 24.07], [5.567, 4.418, 19.867], [3.236, 2.085, 21.722], [7.212, 5.763, 25.564], [0.182, 4.647, 21.978], [8.962, 8.528, 23.796], [0.285, 9.834, 21.907], [9.263, 0.865, 21.381], [5.461, 3.278, 23.792], [0.219, 5.763, 25.567], [1.957, 1.804, 25.178], [8.776, 4.591, 19.96], [5.578, 0.557, 21.379], [7.478, 8.548, 20.183], [5.844, 9.801, 19.576], [0.212, 9.644, 24.072], [0.206, 0.509, 25.547], [8.964, 7.061, 25.192], [9.081, 1.939, 17.639], [7.21, 4.396, 24.089], [9.092, 9.867, 19.986], [3.708, 2.952, 25.608], [0.215, 8.207, 25.606], [1.964, 10.158, 16.937], [7.472, 8.863, 17.972], [2.113, 1.024, 18.063], [1.392, 7.301, 20.127], [9.044, 8.275, 15.54], [4.168, 6.747, 20.233], [3.145, 2.288, 17.315], [6.304, 9.987, 17.791], [1.416, 10.032, 19.629], [10.395, 3.371, 16.74], [0.463, 4.934, 16.578], [9.895, 1.52, 12.656], [2.971, 7.626, 17.686], [6.828, 1.275, 15.089], [10.36, 9.174, 16.027], [7.612, 5.326, 17.217], [8.787, 1.939, 19.627], [9.356, 7.527, 20.63], [7.582, 3.648, 17.91], [3.671, 4.634, 22.039], [3.257, 8.585, 16.165], [3.952, 4.854, 17.708], [3.195, 1.15, 19.52], [2.53, 4.106, 19.724], [4.592, 9.537, 16.914], [10.424, 8.389, 18.099], [0.362, 10.083, 14.466], [1.58, 8.614, 12.615], [4.014, 7.17, 15.327], [0.233, 8.619, 19.786], [4.794, 4.274, 14.155]]}, "structure_after_r2SCAN": {"cell_angstrom": [10.5, 10.5, 31.0], "elements": "Si O O Si O O O O O O O O O O Si O O O O Si O Si O Si O O O Si O O Si O Si Si O O O O O Si O O Si Si Si Si Si O O O O O O Si Si O O O Si Si Si Si O O O O O O Si Si O O O O O Hf O O Hf Hf O O O Hf Hf O Hf O Hf O O Hf O O O O O O O O O O Hf Hf O Hf O Hf Hf Hf O O Hf O O O O O O O O Hf O O O O O O Hf O O Hf O Hf Hf O Hf O Hf Hf Hf O O O O O Mo O O O O V O O V O O Mo Mo Mo O O O O Mo O O O O O O O O Mo O", "tags": "0110000011001011011111110101001001100110111010111110011011000011000001101222211212122212221112222212212111211111211122111211212112221111222121221111111111111111111111111111111", "positions_angstrom": [[5.218, 5.362, 8.152], [1.346, 6.124, 11.673], [7.855, 3.654, 9.19], [4.324, 3.213, 6.263], [1.137, 1.319, 6.079], [6.629, 0.207, 6.282], [0.399, 10.289, 8.233], [4.559, 6.758, 7.593], [2.397, 4.155, 10.154], [2.086, 0.797, 12.658], [2.836, 3.386, 5.621], [2.194, 7.564, 6.809], [0.953, 8.345, 10.11], [7.838, 1.337, 8.399], [1.29, 3.177, 9.475], [8.401, 5.799, 10.153], [4.456, 1.588, 6.392], [8.965, 9.033, 9.849], [6.33, 4.909, 11.897], [8.559, 0.939, 12.283], [5.678, 5.769, 9.656], [4.081, 10.189, 9.503], [3.369, 1.182, 9.824], [2.026, 9.899, 13.512], [0.028, 6.51, 5.661], [6.781, 5.398, 15.983], [10.154, 7.907, 7.814], [0.844, 7.668, 11.602], [5.563, 3.87, 5.387], [4.366, 4.037, 7.686], [1.023, 1.91, 12.072], [4.326, 9.26, 6.441], [7.028, 4.199, 6.089], [9.061, 4.7, 9.156], [9.765, 7.7, 11.992], [3.38, 8.829, 8.805], [7.637, 2.713, 6.297], [7.142, 7.533, 11.309], [6.045, 2.259, 15.837], [1.472, 2.885, 6.358], [3.656, 5.059, 12.196], [8.302, 9.842, 12.21], [6.875, 5.984, 10.763], [0.607, 7.782, 6.491], [2.169, 4.72, 11.668], [0.201, 0.11, 6.612], [8.495, 8.486, 11.33], [4.597, 2.617, 12.044], [7.494, 1.489, 13.395], [3.363, 9.6, 14.43], [4.912, 10.38, 10.96], [1.792, 2.91, 7.949], [9.182, 0.542, 6.3], [4.98, 4.171, 12.523], [7.404, 2.2, 9.646], [9.522, 5.233, 7.71], [5.833, 2.261, 9.931], [0.997, 1.892, 10.444], [10.381, 8.952, 9.046], [7.81, 1.194, 6.797], [5.103, 0.162, 6.833], [3.623, 8.076, 7.38], [10.409, 4.014, 9.682], [8.197, 1.664, 10.914], [5.194, 0.178, 8.441], [0.514, 9.245, 5.777], [6.644, 5.122, 7.384], [0.252, 3.848, 5.885], [9.777, 5.136, 6.123], [4.669, 1.558, 10.814], [1.439, 3.463, 12.475], [8.309, 4.967, 5.401], [6.234, 2.068, 19.799], [6.112, 8.659, 23.734], [6.114, 5.94, 23.55], [2.616, 7.194, 25.132], [2.615, 5.941, 23.55], [2.542, 5.046, 15.586], [9.572, 5.808, 21.41], [6.11, 1.939, 25.123], [7.746, 9.859, 21.784], [4.361, 0.646, 25.488], [4.498, 10.072, 21.844], [7.862, 9.777, 24.02], [0.863, 4.532, 24.038], [2.61, 3.414, 23.741], [3.369, 6.21, 18.977], [7.859, 3.086, 25.558], [9.609, 1.939, 25.126], [9.612, 3.417, 23.745], [10.223, 0.141, 16.942], [2.774, 0.529, 21.386], [8.061, 6.413, 18.224], [7.862, 8.341, 25.554], [2.606, 0.691, 23.537], [9.616, 5.945, 23.556], [9.609, 0.692, 23.537], [2.614, 8.661, 23.734], [7.576, 7.052, 21.082], [0.86, 3.086, 25.559], [6.111, 0.688, 23.536], [7.235, 10.172, 15.662], [4.362, 4.529, 24.03], [4.77, 3.228, 18.977], [1.223, 1.752, 18.436], [5.95, 5.817, 21.35], [4.364, 8.343, 25.553], [2.56, 3.69, 21.529], [7.922, 3.37, 20.205], [4.622, 5.254, 15.682], [7.831, 4.642, 21.905], [1.486, 5.584, 17.986], [6.113, 7.193, 25.133], [1.839, 8.041, 15.813], [9.851, 5.558, 16.139], [8.905, 2.183, 15.698], [7.859, 0.644, 25.493], [4.366, 5.898, 25.505], [7.666, 0.99, 17.729], [8.003, 1.896, 21.645], [1.221, 2.007, 21.35], [4.363, 9.777, 24.016], [6.182, 4.516, 19.81], [3.915, 2.197, 21.613], [7.863, 5.898, 25.51], [0.825, 4.758, 21.915], [9.613, 8.664, 23.742], [0.935, 9.923, 21.834], [9.898, 0.98, 21.332], [6.113, 3.413, 23.738], [0.87, 5.898, 25.513], [2.609, 1.939, 25.125], [9.411, 4.696, 19.893], [6.196, 0.713, 21.337], [8.103, 8.705, 20.16], [6.415, 9.928, 19.542], [0.864, 9.779, 24.018], [0.858, 0.644, 25.493], [9.615, 7.196, 25.138], [9.754, 1.975, 17.619], [7.862, 4.531, 24.035], [9.747, 9.982, 19.931], [4.36, 3.087, 25.554], [0.867, 8.342, 25.552], [2.533, 10.202, 16.875], [7.991, 8.873, 17.981], [2.748, 1.05, 18.023], [1.981, 7.322, 20.137], [9.546, 8.225, 15.686], [4.755, 6.839, 20.157], [3.692, 2.365, 17.275], [6.848, 10.032, 17.762], [2.12, 10.041, 19.591], [11.095, 3.356, 16.739], [1.08, 4.948, 16.522], [10.069, 1.426, 12.632], [3.537, 7.651, 17.582], [7.377, 1.377, 15.247], [10.875, 9.143, 16.109], [8.237, 5.275, 16.994], [9.421, 2.039, 19.591], [9.956, 7.66, 20.643], [8.221, 3.663, 17.828], [4.309, 4.743, 21.982], [3.784, 8.627, 16.067], [4.564, 4.922, 17.667], [3.86, 1.194, 19.455], [3.147, 4.2, 19.675], [5.122, 9.583, 16.842], [11.037, 8.437, 18.126], [0.759, 10.072, 14.523], [1.754, 8.61, 12.561], [4.573, 7.232, 15.223], [0.876, 8.691, 19.813], [5.099, 4.191, 14.12]]}, "run_times": ["melt and quench of 2 cells with the learned potential PET-MAD, 64 runs (175 atoms): 3,344 to 6,126 s each on 4 vCPUs (AMD EPYC, Intel Xeon).", "r²SCAN relaxation, 128 runs (175 atoms): 108 to 1,922 s each on 16 vCPUs (AMD EPYC, Intel Xeon).", "HSE06 single point, 3 runs (175 atoms): 608 to 1,364 s each on 16 vCPUs (AMD EPYC, Intel Xeon)."]}